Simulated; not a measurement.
{"film": "TaN", "face": "ε-TaN(10-11)", "precursor": "Ta((CH3)3CN)(N(CH3)2)3", "co_reactants": ["(CH3)3CNH2"], "about": "A calculated cycle of thermal atomic layer deposition (ALD), in growth on one face of the film itself, so it says nothing of nucleation on another material. Its values are calculated, and use a measurement only where they say so. The precursor and the process may never have been tried, and volatility wasn't calculated. * marks an adsorbed species, (g) a gas and (s) a solid. Formulas show which atoms are joined, and no multiple bonds.", "caveat": "In rev-vdW-DF2's tests of this slab with Cl, CO and an adatom, a finer k-mesh than the energies' moved an energy of adsorption by up to 0.02 eV (0.7%), a wider cell (where the site was the same) by 0.006 eV (0.3%), and more held layers by 0.03 eV (1.1%), where the percentages are of those energies' mean size. Vibrations are taken on a rigid slab, so by the reduced mass the stretch of a bond to one of its N, other than H's, can be a quarter or more too low. The film is taken to be this form of the crystal, though it may grow in another, or be amorphous.", "series": ["Thermal ALD on ε-TaN(10-11) with (CH3)3CNH2, in which the metal's precursor changes", "Thermal ALD on ε-TaN(10-11) from Ta((CH3)3CN)(N(CH3)2)3, in which the co-reactant changes", "Thermal ALD from Ta((CH3)3CN)(N(CH3)2)3 and (CH3)3CNH2, in which the film or its face changes"], "conditions": "Ta((CH3)3CN)(N(CH3)2)3 at 10 Pa for 2 s, then (CH3)3CNH2 at 100 Pa for 10 s, each followed by 5 s in vacuum.", "method": {"slab": "The slab was cut from the crystal at rev-vdW-DF2's lattice (a = 5.210, c = 2.913 Å), and is 9.2 Å thick, with its lowest 58% of atoms held and N outermost. In rev-vdW-DF2 it had the lowest surface energy of 12 endings with the film's own formula, of 4 low-index faces that aren't polar, each in its smallest cell.", "dft": "Plane-wave PAW DFT in our DFT code. Each adsorbed fragment and each step was calculated alone on a slab about 11 to 14 Å wide. Learned potentials proposed poses and paths, and rev-vdW-DF2 gave the structures and the adsorbates' harmonic vibrations. r²SCAN+rVV10, optB88-vdW and RPBE are single points on those. optB88-vdW is close kin to rev-vdW-DF2, so their agreement shows little. RPBE has no dispersion, and can leave a molecule unbound on those structures, which acts as a false barrier to its landing, so its kinetics means little for bulky precursors.", "network": "The steps were listed by rule: the loss of each ligand, the scissions of small fragments, chosen transfers of H and of ligands, and the ways to volatile products. A step outside that list may be faster. A metal complex or silane that any of our cycles doses is taken only in the pose in which it lands, even where a step makes it on the face. Some have a form that is lower by 0.2 to about 2 eV, so such a step can be far too slow. A larger ligand breaks down only by the one or two routes that a rough search with the learned potential PET-MAD found easiest, and takes H in one order. That choice matters: for one Ru precursor, adding other cycles' carbon fragments cut the growth 7 to 600 times, and the precursor's own deposition thousands of times. On a nitride the metal can also take one NH3, or a fragment of it, which may have fewer H as ligands leave. It keeps that while its other ligands leave in one assumed order. The metal and its N then join a nitride as at a kink, bare or with one adsorbed O, or in the further run with one halogen, and nitrides can grow in every run. No N bridges two adsorbed metal atoms, and the slab's own N can be bonded to, but leaves only by way of the solid. An amine or a hydrazine gives the metal N only by breaking on the face. For crowding, species with only N, H and the metal count as a co-reactant's, whichever reactant brought their N.", "rates": "Harmonic transition-state theory, on the adsorbates' own modes less a saddle's lowest, with those under 50 cm⁻¹ raised to that, and ideal gases with their full entropy. There's no tunnelling, and equivalent paths count once. Diffusion and a molecule's landing in its adsorbed state are assumed to have no barrier. An atom joins or leaves a solid, with no barrier, as a bare adatom. On a flat face a lone one usually lies well above the solid, so the last ligand may leave more easily at a real step or island. A metal atom can also do so with one of the face's O, as at a kink, and in a further run with one halogen. Either can give etching, which may or may not be real. Where DFT's layers of a compound film's own elements, or of Al or Zn, gather into islands, atoms also pass straight between those and the solids, which can speed etching as well as growth, though a step's values are a lone adatom's. Other atoms first have to leave theirs.", "simulation": "Our own mean-field rate equations, with 15 sites a nm² and nothing fitted to measurements, ran from the clean face for up to 100 cycles. Residues can go on building up for thousands, so even a growth that isn't marked as still changing may later fall, or stop. By-products never return, one with a metal, Si or B but no C or H leaves no faster than its vapour pressure in that functional allows (where it isn't also a reactant, and the calculated solids and 100 Pa of O2 can make it up; RPBE's is often many powers of ten above the others', and can give false etching), and the face keeps its structure. In a cycle, residues stay on top and block the face, and a solid that their chemical potentials favour is only noted. The precursor was also run by itself, on the steps that all its cycles on this face share, and once more with its metal's carbides, nitrides, oxides and phosphides free to grow and one atomic layer of the film within reach. Any carbon of its own can also become graphite, with no barrier, in a third such run, and in no other. In those three its own O, and its N except on a nitride, are crowded as its other fragments are. No other solid has a surface of its own, so the model can miss the growth of an oxide that ends a real window. The cycles ended sooner only where they repeated exactly, or were very slow to integrate. Any others are marked as still changing if their deposit varied by over 5% plus 0.005 atoms a nm² in the last 30, unless they swing. A swing's mean can depend on the time steps. The metal and each calculated compound of the film's two elements can grow, with no barrier to nucleation or to mixing, though a bare metal atom reaches a compound only through its pure solid, and one atomic layer of the earlier film can react in each cycle, or in the whole of a reactant's run by itself. Many windows rest on that depth. Bare foreign adatoms that are under 1e-20 a site name no solid, unless the face also holds islands of them, or bare carbon chains.", "crowding": "A fragment's binding weakens as in DFT's layers of it, or of one with the same two or more atoms other than H, and steeply beyond the densest, which a small cell can make too sharp for a large ligand. Any other, and NH3, is raised by the layer's spreading pressure times its van der Waals footprint, and if it's volatile by at most its binding. Any attraction in DFT's layers is left out, unless single atoms gather into islands. A gas with a calculated vapour pressure counts as volatile above 1e-4 Pa, a sharp switch that can itself start or stop the growth. Only this cycle's own layers lend their curves, so another cycle on this face may crowd the same fragment differently. A molecule that may lie on top of the layer takes almost no room, so one that evaporates slowly can pile up past a layer. A metal complex's saddle is raised as its reactants are, and any other by the mean of its two sides. There are no hydrogen bonds between unlike species, so NH3 and H2O are hindered too much. In 5678 of our rev-vdW-DF2 calculations of a fragment or a saddle in a layer of another, made after this rule was chosen, the mean rise was 0.52 eV, and 0.80 eV by this rule, whose mean error was 0.50 eV (77% of the rises' mean size). 40% of those layers were of O, CO, Cl or F, and 75% on pure metals. A full layer can jam, since a step's products need their whole size in it, which can give a false lack of growth. Growth can be very sensitive to those sizes: making one residue 7% smaller cut one cycle's a hundredfold, and giving fragments that differ only in H their own sizes, in place of one, moved some onsets by over 200 K, in several functionals alike. The model also assumes that H crowds only H, that bare metal atoms crowd only each other, that a co-reactant's own O, N, halogen, Si, B, Al or Zn species crowd only each other (but for O beside a halide or oxide precursor), and that all the rest crowd each other. In DFT's layers those groups do crowd each other. The assumption stands in for a real layer's defects and for reactions on top of it, so the groups' amounts can add up to more than a real face holds. One further run has a single group. Where a layer was calculated in two cells, and its lone fragment binds more strongly in the wider one than in the narrower, that gain is left out, as is any smaller repulsion."}, "checks_against_measurements": ["This model missed our pass mark against published processes (70% of each outcome right, and temperatures within 50 K, better than guessing their median and 75% in order). So did an earlier version, whose cases guided its changes. It ran at its own doses, on flat faces, and is fitted to no case, but wasn't built blind to any. Growth counted, self-limited or not, at any temperature that the paper tried, unless one foreign solid stayed favoured. The figures are rev-vdW-DF2's. Its new cases are too few for a pass. Of 6 processes that grew the metal, it grew it in 3, but all of those are just old cases with one more dose. In 6 that grew an oxide or a nitride, it grew no metal, but nothing else either. For 7 precursors, its temperatures of decomposition were a mean 219 K from the published ones (42% of the absolute temperature; +162 K with its sign), or 120 K (23%; +40 K) if their carbon can become graphite, against 85 K for guessing their median. Many of the published ones are only upper bounds, and one is disputed. On the old cases, which are no test of the changes, it grew the metal in 19 of the 24 that did (RPBE in 4, and rev-vdW-DF2 in 2 if every adsorbate crowds every other), and wrongly in 3 of the 11 that didn't. It was off by 78 K (16%; +58 K) in 18 lowest reported temperatures of growth, against 47 K for guessing, and by 267 K (50%; +255 K) in 8 of decomposition, or 126 K (24%; +37 K) with graphite, against 86 K. Temperatures outside 50 to 650 °C count as those ends, and without graphite 9 of the 15 precursors didn't decompose below 650 °C. Most of the processes that grew the metal burn the ligands of Ru, Rh or Ir, and none confirms the model's growth from a chloride, or of a silicide or an aluminide.", "The model also missed our pass mark on published processes for Co, Cu, Ni, Pt, W and four nitrides, with no silicide or aluminide among them. They were listed beforehand, but the model was then changed after runs on closely related cycles, and a few weren't calculated. In rev-vdW-DF2 it grew the metal in 13 of 15 that did (7 if every adsorbate crowds every other, and 4 in RPBE), though two of those were only a Cu precursor's own decomposition. The count stayed at 13 until more of nitrogen's steps were added, which made it 14, but that came after these results had been seen, so the gain is no test. It grew the metal in just 2 of 12 more that had been set aside as poorer tests. It grew a conducting nitride in 2 of 10 that did, and only from 450 °C. Of 28 that gave an oxide, another nitride or nothing, it wrongly grew the conductor in 11 (4 with that crowding), and nothing in 14. With O₂ or O₃ as the only co-reactant, all 12 processes of Co, Cu, Ni and W really gave oxides, but it gave the metal in 7. It was off by a mean 122 K (23% of the absolute temperature; +89 K with its sign) in 11 lowest reported temperatures of growth, most of all on the nitrides, against 79 K for guessing their median. In 11 temperatures of decomposition, many only bounds and none on Cu or Ni, it was off by 264 K (51%; +264 K), or 135 K (26%; +84 K) with graphite, against 66 K. Those figures count as 650 °C the 2 that didn't grow below that, and the 7 that didn't decompose (1 with graphite).", "Against the tabulated enthalpies of 26 whole reactions of 12 precursors (halides, carbonyls and RuO₄), for each molecule of precursor, the mean absolute error was 1.57 eV (47% of the mean size) in rev-vdW-DF2, 1.59 (47%) in r²SCAN+rVV10, 1.94 (57%) in optB88-vdW and 1.76 (52%) in RPBE. Every one was too far uphill in every method, so the methods' spread doesn't show this error. VASP repeated three of them in all but RPBE, and was a further 0.05 to 0.36 eV uphill (2% to 13% of the error). In rev-vdW-DF2, 93 differences between them of over 0.3 eV (5.1 on average) were 15% off, and 95% had the right sign. So rev-vdW-DF2 missed our pass mark (0.5 eV and 15%). For 3 that burn two precursors' ligands, the mean absolute error was 5.53 eV (8.9% of the mean size) in rev-vdW-DF2, 4.46 (7.1%) in r²SCAN+rVV10, 5.67 (9.1%) in optB88-vdW and 4.88 (7.8%) in RPBE. So rev-vdW-DF2 missed our pass mark (the same).", "Against 15 barriers of small molecules on Ru, Rh, Ir and NiAl, derived from measurements (three are those of functionals that match molecular beams, one of them RPBE), the mean absolute error was 0.41 eV (46% of the mean size) in rev-vdW-DF2, 0.50 (55%) in r²SCAN+rVV10, 0.35 (39%) in optB88-vdW and 0.16 (18%) in RPBE. On average rev-vdW-DF2 put the 7 from the gas 0.56 eV (77%) too low, the 5 splittings on the surface 0.29 eV (31%) too low and the 3 recombinations 0.28 eV (22%) too high. In rev-vdW-DF2, 29 differences between them of over 0.2 eV (0.87 on average) were 58% off, and 86% had the right sign. So rev-vdW-DF2 missed our pass mark (0.2 eV and 25%, with differences under 50% off and 85% right in sign). RPBE met it. Trends between faces are barely tested. No measured case had a halogen, a precursor or a large ligand, or was on Mo or a silicide.", "Against 9 binding energies of H, O and small molecules on Ru, Rh and Ir, derived from measurements, the mean absolute error was 0.33 eV (29% of the mean size) in rev-vdW-DF2, 0.49 (43%) in r²SCAN+rVV10, 0.33 (29%) in optB88-vdW and 0.29 (25%) in RPBE. In rev-vdW-DF2, all of them were too strong. RPBE's error is mostly that of NH₃ and two alkanes, which it binds too weakly or not at all. In rev-vdW-DF2, 7 differences between them of over 0.2 eV (0.61 on average) were 25% off, and 100% had the right sign. So rev-vdW-DF2 missed our pass mark (0.2 eV and 25%, with differences under 50% off and 85% right in sign). Trends between faces are barely tested. No measured case had a halogen, a precursor or a large ligand, or was on Mo or a compound."], "this_network": {"fragments": 121, "steps": {"with a saddle": 221, "with no saddle on their lowest proposed path": 3, "with an estimated top": 4, "dropped, since a fragment of theirs falls apart by itself": 1, "left out for want of a value": 4}, "layers": 14, "left_out": ["Ta((CH3)3CNH)N* + H* → TaN* + (CH3)3CNH2*", "Ta((CH3)3CN)(N(CH3)2)3* + H* → Ta((CH3)3CN)(N(CH3)2)2* + HN(CH3)2*", "Ta((CH3)3CN)(NH)* → Ta((CH3)3CN)* + NH*", "Ta((CH3)3CN)N* → Ta((CH3)3CN)* + N*"]}, "how_steps_are_given": "Each functional's list is the reaction energy and the barrier (electronic, in eV), and log10 of the rate constant per second at 200, 300 and 400 °C. All are for the bare face, and count from reactants that lie apart, so crowding changes them. A rate is the constant times each reactant's coverage, and a landing's is for one site at its dose's pressure. The bonds and the prefactor are rev-vdW-DF2's, and the prefactor goes with the electronic barrier at 300 °C. The lists of fastest steps rank only scissions, chosen transfers and desorption, and not additions or most other reverse steps, which may be faster.", "cycle": {"simulation": "rev-vdW-DF2's at 400 °C", "outcome": "no growth of TaN, with solid C favoured", "route": "A closed route for one unit of film, which doesn't run at any useful rate. It's pieced together from the commonest steps in any of that simulation's cycles, with a preference for taking up a co-reactant and for ordinary by-products.", "net": {"reaction": "Ta((CH3)3CN)(N(CH3)2)3(g) + 10/3 (CH3)3CNH2(g) → TaN(s) + 10/3 CH3CH(CH3)CH3(g) + 4/3 CH2CCH2(g) + 3 CH3NCH2(g) + 10/3 NH3(g)", "electronic energy, and free energy at 200, 300 and 400 °C with each gas at 1 bar, in eV": {"rev-vdW-DF2": [3.69, -1.8, -2.81, -3.82], "r²SCAN+rVV10": [4.09, -1.4, -2.42, -3.42], "optB88-vdW": [3.74, -1.75, -2.76, -3.77], "RPBE": [2.14, -3.35, -4.37, -5.37]}, "agreement": "The functionals agree on the sign at 300 °C, where they differ by up to 1.95 eV, or 63% of its mean size."}, "doses": [{"dose": "Ta((CH3)3CN)(N(CH3)2)3", "sum": "Ta((CH3)3CN)(N(CH3)2)3(g) → TaN(s) + 4/3 CH2CCH2(g) + 3 CH3NCH2(g) + 20/3 H*", "steps": [{"step": "Ta((CH3)3CN)(N(CH3)2)3(g) → Ta((CH3)3CN)(N(CH3)2)3*", "rev-vdW-DF2": [-4.03, 0.0, 3.6, 3.6, 3.5], "r²SCAN+rVV10": [-4.59, 0.0, 3.6, 3.6, 3.5], "optB88-vdW": [-4.31, 0.0, 3.6, 3.6, 3.5], "RPBE": [-1.04, 0.0, 3.6, 2.1, 1.0]}, {"step": "Ta((CH3)3CN)(N(CH3)2)3* → Ta((CH3)3CN)(N(CH3)2)2* + N(CH3)2*", "rev-vdW-DF2": [-1.96, 0.05, 13.0, 13.0, 13.0], "r²SCAN+rVV10": [-2.07, 0.08, 12.7, 12.8, 12.9], "optB88-vdW": [-1.94, 0.04, 13.0, 13.1, 13.1], "RPBE": [-1.86, 0.0, 13.0, 13.1, 13.1], "bonds_at_the_saddle": "Ta–N 2.89 Å", "log10_prefactor": 13.5}, {"step": "Ta((CH3)3CN)(N(CH3)2)2* → Ta((CH3)3CN)(N(CH3)2)* + N(CH3)2*", "rev-vdW-DF2": [-0.06, 0.95, 3.3, 5.1, 6.4], "r²SCAN+rVV10": [0.0, 1.08, 2.0, 4.0, 5.4], "optB88-vdW": [-0.08, 0.93, 3.6, 5.3, 6.5], "RPBE": [-0.22, 0.65, 6.6, 7.8, 8.7], "bonds_at_the_saddle": "Ta–N 3.23 Å", "log10_prefactor": 13.5}, {"step": "N(CH3)2* → CH3NCH2* + H*", "times": "3", "rev-vdW-DF2": [-1.17, 0.94, 3.9, 5.5, 6.5], "r²SCAN+rVV10": [-1.27, 1.02, 3.2, 4.8, 6.0], "optB88-vdW": [-1.09, 1.0, 3.4, 5.0, 6.1], "RPBE": [-0.79, 1.09, 2.4, 4.2, 5.4], "bonds_at_the_saddle": "C–H 1.78 Å", "log10_prefactor": 13.7}, {"step": "CH3NCH2* → CH3NCH2(g)", "times": "3", "rev-vdW-DF2": [3.26, 3.26, -16.0, -10.1, -6.0], "r²SCAN+rVV10": [3.58, 3.58, -19.5, -13.0, -8.4], "optB88-vdW": [3.27, 3.27, -16.1, -10.2, -6.1], "RPBE": [2.18, 2.18, -4.6, -0.7, 2.0], "log10_prefactor": 18.5}, {"step": "Ta((CH3)3CN)(N(CH3)2)N* → Ta((CH3)3CN)N* + N(CH3)2*", "rev-vdW-DF2": [0.09, 0.97, 2.5, 4.2, 5.5], "r²SCAN+rVV10": [0.2, 1.06, 1.5, 3.4, 4.8], "optB88-vdW": [0.08, 0.93, 2.9, 4.6, 5.8], "RPBE": [0.0, 0.9, 3.2, 4.8, 6.0], "bonds_at_the_saddle": "Ta–N 2.85 Å", "log10_prefactor": 12.8}, {"step": "Ta((CH3)3CN)N* → TaN* + (CH3)3CN*", "note": "Its lowest proposed path only rose, with no saddle, so the barrier is a lower bound for that path.", "rev-vdW-DF2": [-0.11, 1.17, -0.3, 1.9, 3.4], "r²SCAN+rVV10": [-0.18, 1.31, -1.7, 0.7, 2.4], "optB88-vdW": [-0.24, 1.16, -0.1, 2.0, 3.5], "RPBE": [-0.03, 1.54, -4.2, -1.4, 0.6], "log10_prefactor": 12.2}, {"step": "(CH3)3CN* → CH3C(CH3)N* + CH3*", "rev-vdW-DF2": [-0.13, 1.09, 1.8, 3.7, 5.1], "r²SCAN+rVV10": [-0.18, 1.15, 1.2, 3.2, 4.7], "optB88-vdW": [-0.17, 1.1, 1.6, 3.6, 5.0], "RPBE": [-0.31, 1.16, 1.0, 3.1, 4.6], "bonds_at_the_saddle": "C–C 2.19 Å", "log10_prefactor": 13.3}, {"step": "CH3C(CH3)N* → CH3C(CH2)N* + H*", "rev-vdW-DF2": [-1.12, 0.66, 6.8, 7.9, 8.6], "r²SCAN+rVV10": [-1.35, 0.65, 7.0, 8.0, 8.7], "optB88-vdW": [-1.04, 0.74, 6.1, 7.3, 8.1], "RPBE": [-0.67, 0.84, 4.9, 6.3, 7.3], "bonds_at_the_saddle": "C–H 1.54 Å", "log10_prefactor": 13.7}, {"step": "CH3C(CH2)N* → CH3CCH2* + N*", "rev-vdW-DF2": [-0.13, 1.61, -3.2, -0.3, 1.8], "r²SCAN+rVV10": [-0.15, 1.79, -5.1, -1.9, 0.4], "optB88-vdW": [-0.17, 1.48, -1.8, 0.9, 2.7], "RPBE": [-0.13, 1.34, -0.3, 2.1, 3.8], "bonds_at_the_saddle": "C–N 2.12 Å", "log10_prefactor": 13.9}, {"step": "Ta((CH3)3CN)(N(CH3)2)* + N* → Ta((CH3)3CN)(N(CH3)2)N*", "rev-vdW-DF2": [-0.65, 0.54, 7.5, 8.5, 9.2], "r²SCAN+rVV10": [-0.7, 0.68, 6.0, 7.3, 8.2], "optB88-vdW": [-0.5, 0.6, 6.8, 8.0, 8.8], "RPBE": [-0.57, 0.41, 8.9, 9.7, 10.2], "bonds_at_the_saddle": "Ta–N 3.05 Å", "log10_prefactor": 13.2}, {"step": "CH3CCH2* → CH2CCH2* + H*", "rev-vdW-DF2": [-0.84, 0.38, 10.1, 10.7, 11.0], "r²SCAN+rVV10": [-0.88, 0.39, 10.0, 10.5, 10.9], "optB88-vdW": [-0.86, 0.37, 10.2, 10.7, 11.1], "RPBE": [-0.78, 0.37, 10.2, 10.8, 11.1], "bonds_at_the_saddle": "C–H 1.61 Å", "log10_prefactor": 14.0}, {"step": "TaN* → TaN(s), as at a kink, with no saddle by assumption", "reaction_energy_eV": {"rev-vdW-DF2": -1.39, "r²SCAN+rVV10": -1.53, "optB88-vdW": -1.29, "RPBE": -1.14}}, {"step": "CH3* → CH2* + H*", "rev-vdW-DF2": [-0.65, 0.55, 7.3, 8.1, 8.7], "r²SCAN+rVV10": [-0.64, 0.57, 7.0, 7.9, 8.5], "optB88-vdW": [-0.59, 0.62, 6.5, 7.5, 8.2], "RPBE": [-0.4, 0.72, 5.5, 6.6, 7.4], "bonds_at_the_saddle": "C–H 1.47 Å", "log10_prefactor": 12.9}, {"step": "CH2* → CH* + H*", "times": "1/3", "rev-vdW-DF2": [-0.75, 0.37, 9.6, 10.2, 10.6], "r²SCAN+rVV10": [-0.84, 0.37, 9.6, 10.2, 10.6], "optB88-vdW": [-0.77, 0.36, 9.7, 10.3, 10.7], "RPBE": [-0.71, 0.38, 9.5, 10.1, 10.6], "bonds_at_the_saddle": "C–H 1.66 Å", "log10_prefactor": 13.5}, {"step": "CH2* + CH* → CH2CH*", "times": "1/3", "rev-vdW-DF2": [0.55, 1.72, -5.7, -2.4, -0.1], "r²SCAN+rVV10": [0.57, 1.85, -7.1, -3.6, -1.1], "optB88-vdW": [0.64, 1.67, -5.2, -2.0, 0.2], "RPBE": [0.74, 1.65, -4.9, -1.8, 0.4], "bonds_at_the_saddle": "C–C 2.55 Å", "log10_prefactor": 12.7}, {"step": "CH2CH* → C2H2* + H*", "times": "1/3", "rev-vdW-DF2": [-0.9, 0.38, 9.9, 10.6, 11.0], "r²SCAN+rVV10": [-0.91, 0.44, 9.3, 10.0, 10.6], "optB88-vdW": [-0.94, 0.33, 10.5, 11.0, 11.4], "RPBE": [-0.94, 0.32, 10.6, 11.1, 11.5], "bonds_at_the_saddle": "C–H 1.74 Å", "log10_prefactor": 13.9}, {"step": "C2H2* → CHC* + H*", "times": "1/3", "rev-vdW-DF2": [0.04, 1.29, 1.2, 3.3, 4.9], "r²SCAN+rVV10": [0.06, 1.4, 0.0, 2.4, 4.0], "optB88-vdW": [0.06, 1.29, 1.2, 3.3, 4.9], "RPBE": [0.17, 1.41, -0.1, 2.3, 4.0], "bonds_at_the_saddle": "C–H 1.88 Å", "log10_prefactor": 14.7}, {"step": "CHC* → C2* + H*", "times": "1/3", "rev-vdW-DF2": [-0.42, 0.94, 4.3, 5.9, 7.0], "r²SCAN+rVV10": [-0.46, 0.95, 4.2, 5.8, 6.9], "optB88-vdW": [-0.46, 0.91, 4.6, 6.1, 7.2], "RPBE": [-0.35, 0.98, 3.8, 5.5, 6.7], "bonds_at_the_saddle": "C–H 1.67 Å", "log10_prefactor": 14.1}, {"step": "C2* + CH2* → CH2CC*", "times": "1/3", "rev-vdW-DF2": [0.0, 1.45, -2.7, 0.1, 2.0], "r²SCAN+rVV10": [0.1, 1.51, -3.3, -0.5, 1.5], "optB88-vdW": [0.0, 1.4, -2.2, 0.5, 2.3], "RPBE": [-0.12, 1.35, -1.7, 0.9, 2.7], "bonds_at_the_saddle": "C–C 2.32 Å", "log10_prefactor": 12.8}, {"step": "CH2CC* + H* → CH2CCH*", "times": "1/3", "rev-vdW-DF2": [-0.02, 1.04, 2.2, 4.1, 5.5], "r²SCAN+rVV10": [-0.1, 1.07, 2.0, 3.9, 5.3], "optB88-vdW": [0.01, 1.06, 2.0, 4.0, 5.3], "RPBE": [0.0, 1.04, 2.3, 4.2, 5.5], "bonds_at_the_saddle": "C–H 1.76 Å", "log10_prefactor": 13.3}, {"step": "CH2CCH* + H* → CH2CCH2*", "times": "1/3", "rev-vdW-DF2": [0.77, 1.23, 0.2, 2.5, 4.1], "r²SCAN+rVV10": [0.81, 1.28, -0.3, 2.0, 3.7], "optB88-vdW": [0.8, 1.23, 0.2, 2.5, 4.1], "RPBE": [0.74, 1.2, 0.5, 2.8, 4.3], "bonds_at_the_saddle": "C–H 1.64 Å", "log10_prefactor": 13.3}, {"step": "CH2CCH2* → CH2CCH2(g)", "times": "4/3", "rev-vdW-DF2": [3.44, 3.44, -18.1, -11.8, -7.4], "r²SCAN+rVV10": [3.84, 3.84, -22.4, -15.3, -10.4], "optB88-vdW": [3.39, 3.39, -17.6, -11.4, -7.0], "RPBE": [2.33, 2.33, -6.2, -2.0, 1.0], "log10_prefactor": 18.5}]}, {"dose": "(CH3)3CNH2", "sum": "10/3 (CH3)3CNH2(g) + 20/3 H* → 10/3 CH3CH(CH3)CH3(g) + 10/3 NH3(g)", "steps": [{"step": "(CH3)3CNH2(g) → (CH3)3CNH2*", "times": "10/3", "rev-vdW-DF2": [-1.96, 0.0, 5.0, 4.9, 4.9], "r²SCAN+rVV10": [-2.16, 0.0, 5.0, 4.9, 4.9], "optB88-vdW": [-2.07, 0.0, 5.0, 4.9, 4.9], "RPBE": [-1.05, 0.0, 5.0, 4.9, 4.9]}, {"step": "(CH3)3CNH2* → CH3C(CH3)CH3* + NH2*", "times": "10/3", "note": "In DFT further bonds parted beyond its top.", "rev-vdW-DF2": [-0.98, 1.18, 2.8, 4.8, 6.1], "r²SCAN+rVV10": [-1.14, 1.28, 1.7, 3.8, 5.3], "optB88-vdW": [-1.01, 1.13, 3.4, 5.2, 6.5], "RPBE": [-0.53, 1.23, 2.4, 4.4, 5.8], "bonds_at_the_saddle": "C–N 2.50 Å", "log10_prefactor": 15.1}, {"step": "CH3C(CH3)CH3* + H* → CH3CH(CH3)CH3*", "times": "10/3", "rev-vdW-DF2": [0.55, 1.07, 2.2, 4.2, 5.6], "r²SCAN+rVV10": [0.65, 1.18, 1.0, 3.2, 4.8], "optB88-vdW": [0.53, 1.1, 1.8, 3.9, 5.3], "RPBE": [0.01, 0.93, 3.6, 5.4, 6.6], "bonds_at_the_saddle": "C–H 1.51 Å", "log10_prefactor": 13.6}, {"step": "CH3CH(CH3)CH3* → CH3CH(CH3)CH3(g)", "times": "10/3", "rev-vdW-DF2": [0.69, 0.69, 9.2, 10.3, 11.1], "r²SCAN+rVV10": [0.82, 0.82, 7.8, 9.1, 10.1], "optB88-vdW": [0.77, 0.77, 8.3, 9.6, 10.5], "RPBE": [-0.03, 0.0, 13.0, 13.1, 13.1], "log10_prefactor": 16.4}, {"step": "NH2* + NH* → NH3* + N*", "times": "10/3", "rev-vdW-DF2": [1.19, 1.43, -1.2, 1.3, 3.0], "r²SCAN+rVV10": [1.27, 1.53, -2.2, 0.5, 2.4], "optB88-vdW": [1.19, 1.48, -1.6, 0.9, 2.7], "RPBE": [1.02, 1.41, -0.9, 1.5, 3.2], "bonds_at_the_saddle": "N–H 1.34 Å, N–H 1.34 Å", "log10_prefactor": 13.9}, {"step": "NH3* → NH3(g)", "times": "10/3", "rev-vdW-DF2": [1.69, 1.69, -1.3, 1.6, 3.6], "r²SCAN+rVV10": [1.84, 1.84, -3.0, 0.2, 2.5], "optB88-vdW": [1.72, 1.72, -1.6, 1.3, 3.4], "RPBE": [1.22, 1.22, 3.7, 5.7, 7.1], "log10_prefactor": 16.4}, {"step": "H* + N* → NH*", "times": "10/3", "rev-vdW-DF2": [0.04, 1.62, -3.9, -0.9, 1.2], "r²SCAN+rVV10": [0.03, 1.67, -4.3, -1.3, 0.9], "optB88-vdW": [0.07, 1.69, -4.6, -1.5, 0.7], "RPBE": [0.02, 1.64, -4.0, -1.0, 1.1], "bonds_at_the_saddle": "N–H 1.46 Å", "log10_prefactor": 13.4}]}]}, "competing_reactions": {"fastest_steps_of_each_reactant_and_ligand": {"Ta((CH3)3CN)(N(CH3)2)3*": [{"step": "Ta((CH3)3CN)(N(CH3)2)3* → Ta((CH3)3CN)(N(CH3)2)2* + N(CH3)2*", "values": "as above"}, {"step": "Ta((CH3)3CN)(N(CH3)2)3* → Ta((CH3)3CN)(CH3NCH2)(N(CH3)2)2* + H*", "rev-vdW-DF2": [-0.95, 0.29, 11.6, 11.9, 12.1], "r²SCAN+rVV10": [-1.01, 0.27, 11.9, 12.1, 12.3], "optB88-vdW": [-0.9, 0.38, 10.7, 11.2, 11.5], "RPBE": [-0.85, 0.37, 10.9, 11.3, 11.6], "bonds_at_the_saddle": "C–H 1.43 Å", "log10_prefactor": 14.5}, {"step": "Ta((CH3)3CN)(N(CH3)2)3* → Ta(CH3C(CH2)(CH3)N)(N(CH3)2)3* + H*", "rev-vdW-DF2": [-0.73, 0.43, 9.9, 10.4, 10.7], "r²SCAN+rVV10": [-0.82, 0.35, 10.7, 11.0, 11.2], "optB88-vdW": [-0.75, 0.52, 8.9, 9.5, 10.0], "RPBE": [-0.53, 0.68, 7.2, 8.1, 8.8], "bonds_at_the_saddle": "C–H 1.46 Å", "log10_prefactor": 14.1}, {"step": "Ta((CH3)3CN)(N(CH3)2)3* → Ta((CH3)3CN)(N(CH3)2)3(g)", "rev-vdW-DF2": [4.03, 4.03, -19.0, -11.8, -6.7], "r²SCAN+rVV10": [4.59, 4.59, -25.0, -16.7, -10.9], "optB88-vdW": [4.31, 4.31, -22.0, -14.2, -8.8], "RPBE": [1.04, 1.04, 12.8, 13.1, 13.1], "log10_prefactor": 23.7}], "(CH3)3CNH2*": [{"step": "(CH3)3CNH2* → (CH3)3CNH* + H*", "rev-vdW-DF2": [-1.09, 0.82, 6.1, 7.3, 8.2], "r²SCAN+rVV10": [-1.16, 0.86, 5.7, 7.0, 7.9], "optB88-vdW": [-1.12, 0.85, 5.7, 7.0, 7.9], "RPBE": [-0.76, 0.87, 5.5, 6.8, 7.8], "bonds_at_the_saddle": "N–H 1.35 Å", "log10_prefactor": 14.5}, {"step": "(CH3)3CNH2* → CH3C(CH3)CH3* + NH2*", "values": "as above"}, {"step": "(CH3)3CNH2* → (CH3)3CNH2(g)", "rev-vdW-DF2": [1.96, 1.96, -2.6, 0.8, 3.2], "r²SCAN+rVV10": [2.16, 2.16, -4.7, -0.9, 1.7], "optB88-vdW": [2.07, 2.07, -3.8, -0.1, 2.4], "RPBE": [1.05, 1.05, 7.1, 8.8, 10.0], "log10_prefactor": 18.0}], "(CH3)3CN*": [{"step": "(CH3)3CN* → CH3C(CH3)N* + CH3*", "values": "as above"}, {"step": "(CH3)3CN* → CH3C(CH2)(CH3)N* + H*", "rev-vdW-DF2": [-0.48, 1.1, 1.6, 3.4, 4.7], "r²SCAN+rVV10": [-0.53, 1.16, 1.0, 3.0, 4.3], "optB88-vdW": [-0.47, 1.19, 0.6, 2.6, 4.0], "RPBE": [-0.33, 1.22, 0.3, 2.4, 3.8], "bonds_at_the_saddle": "C–H 1.50 Å", "log10_prefactor": 13.1}], "N(CH3)2*": [{"step": "N(CH3)2* → CH3NCH2* + H*", "values": "as above"}]}, "the_precursor_alone": {"about": "One dose and purge of the precursor on the clean face at 400 °C, in rev-vdW-DF2's simulation.", "gases_given_off_less_taken_up_per_nm2": {"H2(g)": 22, "HCN(g)": 9.3, "Ta((CH3)3CN)(N(CH3)2)3(g)": -3.1, "CH3C(CH2)CH3(g)": 3.0}, "left_on_each_nm2": {"CH2CC*": 2.7, "CH*": 1.5, "C2*": 0.14, "H*": 0.11}, "one_of_its_routes": "Ta((CH3)3CN)(N(CH3)2)3(g) → TaN(s) + CH3C(CH2)CH3(g) + CH2CC* + 3 HCN(g) + 7 H2(g)", "steps": [{"step": "Ta((CH3)3CN)(N(CH3)2)3(g) → Ta((CH3)3CN)(N(CH3)2)3*", "values": "as above"}, {"step": "Ta((CH3)3CN)(N(CH3)2)3* → Ta((CH3)3CN)(N(CH3)2)2* + N(CH3)2*", "values": "as above"}, {"step": "Ta((CH3)3CN)(N(CH3)2)2* → Ta((CH3)3CN)(N(CH3)2)* + N(CH3)2*", "values": "as above"}, {"step": "Ta((CH3)3CN)(N(CH3)2)* → Ta((CH3)3CN)* + N(CH3)2*", "note": "Its top isn't a converged saddle, but is held where a learned potential's was.", "rev-vdW-DF2": [0.38, 0.6, 7.0, 8.1, 8.8], "r²SCAN+rVV10": [0.4, 0.66, 6.4, 7.6, 8.4], "optB88-vdW": [0.39, 0.67, 6.2, 7.4, 8.3], "RPBE": [0.38, 0.56, 7.5, 8.5, 9.1], "log10_prefactor": 13.4}, {"step": "Ta((CH3)3CN)* → Ta(CH3C(CH2)(CH3)N)* + H*", "rev-vdW-DF2": [-0.99, 0.31, 10.5, 10.9, 11.1], "r²SCAN+rVV10": [-1.06, 0.31, 10.5, 10.9, 11.2], "optB88-vdW": [-0.91, 0.42, 9.3, 9.9, 10.3], "RPBE": [-0.78, 0.49, 8.6, 9.3, 9.8], "bonds_at_the_saddle": "C–H 1.43 Å", "log10_prefactor": 13.6}, {"step": "Ta(CH3C(CH2)(CH3)N)* → Ta* + CH3C(CH2)(CH3)N*", "rev-vdW-DF2": [0.75, 1.16, 0.9, 3.0, 4.4], "r²SCAN+rVV10": [0.86, 1.2, 0.4, 2.6, 4.1], "optB88-vdW": [0.7, 1.14, 1.1, 3.1, 4.6], "RPBE": [0.8, 1.38, -1.5, 1.0, 2.8], "bonds_at_the_saddle": "Ta–N 3.17 Å", "log10_prefactor": 13.2}, {"step": "CH3C(CH2)(CH3)N* → CH3C(CH2)CH3* + N*", "rev-vdW-DF2": [-0.39, 0.71, 6.2, 7.5, 8.4], "r²SCAN+rVV10": [-0.48, 0.76, 5.6, 7.0, 8.0], "optB88-vdW": [-0.35, 0.66, 6.7, 7.9, 8.7], "RPBE": [-0.23, 0.6, 7.3, 8.4, 9.2], "bonds_at_the_saddle": "C–N 2.24 Å", "log10_prefactor": 13.7}, {"step": "CH3C(CH2)CH3* → CH3C(CH2)CH3(g)", "rev-vdW-DF2": [1.93, 1.93, -2.0, 1.5, 3.9], "r²SCAN+rVV10": [2.23, 2.23, -5.2, -1.2, 1.7], "optB88-vdW": [1.9, 1.9, -1.7, 1.7, 4.1], "RPBE": [0.57, 0.57, 12.5, 13.1, 13.1], "log10_prefactor": 18.4}, {"step": "N(CH3)2* → CH3NCH2* + H*", "times": "3", "values": "as above"}, {"step": "CH3NCH2* → CH3NCH* + H*", "times": "3", "rev-vdW-DF2": [-0.72, 0.47, 8.9, 9.6, 10.1], "r²SCAN+rVV10": [-0.78, 0.53, 8.3, 9.1, 9.7], "optB88-vdW": [-0.72, 0.47, 8.9, 9.6, 10.1], "RPBE": [-0.63, 0.62, 7.4, 8.3, 9.0], "bonds_at_the_saddle": "C–H 1.70 Å", "log10_prefactor": 13.7}, {"step": "CH3NCH* → CH2NCH* + H*", "times": "3", "rev-vdW-DF2": [-0.49, 1.21, 0.9, 2.9, 4.3], "r²SCAN+rVV10": [-0.57, 1.21, 0.9, 2.9, 4.4], "optB88-vdW": [-0.49, 1.29, 0.0, 2.2, 3.7], "RPBE": [-0.3, 1.37, -0.8, 1.5, 3.1], "bonds_at_the_saddle": "C–H 1.44 Å", "log10_prefactor": 13.6}, {"step": "CH2NCH* → CH2NC* + H*", "times": "3", "rev-vdW-DF2": [0.2, 1.22, 1.4, 3.5, 5.0], "r²SCAN+rVV10": [0.31, 1.34, 0.2, 2.5, 4.1], "optB88-vdW": [0.18, 1.21, 1.6, 3.6, 5.1], "RPBE": [0.16, 1.15, 2.3, 4.2, 5.6], "bonds_at_the_saddle": "C–H 1.75 Å", "log10_prefactor": 14.3}, {"step": "CH2NC* → CN* + CH2*", "times": "3", "rev-vdW-DF2": [-0.87, 0.96, 3.8, 5.5, 6.7], "r²SCAN+rVV10": [-0.98, 0.91, 4.3, 5.9, 7.0], "optB88-vdW": [-0.86, 0.91, 4.3, 5.9, 7.1], "RPBE": [-0.82, 1.01, 3.3, 5.1, 6.3], "bonds_at_the_saddle": "N–C 2.11 Å", "log10_prefactor": 13.9}, {"step": "CH2* → CH* + H*", "values": "as above"}, {"step": "CH2* + CH* → CH2CH*", "values": "as above"}, {"step": "CH2CH* → C2H2* + H*", "values": "as above"}, {"step": "C2H2* → CHC* + H*", "values": "as above"}, {"step": "CHC* → C2* + H*", "values": "as above"}, {"step": "CN* + H* → HCN*", "times": "3", "rev-vdW-DF2": [0.04, 1.09, 2.1, 4.1, 5.4], "r²SCAN+rVV10": [-0.03, 1.1, 1.9, 3.9, 5.3], "optB88-vdW": [0.06, 1.09, 2.1, 4.0, 5.4], "RPBE": [0.06, 1.11, 1.9, 3.9, 5.3], "bonds_at_the_saddle": "C–H 1.75 Å", "log10_prefactor": 13.6}, {"step": "HCN* → HCN(g)", "times": "3", "rev-vdW-DF2": [3.3, 3.3, -17.3, -11.3, -7.1], "r²SCAN+rVV10": [3.65, 3.65, -21.1, -14.4, -9.7], "optB88-vdW": [3.25, 3.25, -16.8, -10.9, -6.7], "RPBE": [2.44, 2.44, -8.3, -3.8, -0.7], "log10_prefactor": 17.7}, {"step": "C2* + CH2* → CH2CC*", "values": "as above"}, {"step": "2 H* → H2(g)", "times": "7", "note": "No minimum was found for H2*, whose pieces stand for it.", "rev-vdW-DF2": [1.92, 1.92, -4.5, -1.0, 1.4], "r²SCAN+rVV10": [2.09, 2.09, -6.3, -2.5, 0.2], "optB88-vdW": [1.9, 1.9, -4.3, -0.9, 1.6], "RPBE": [1.61, 1.61, -1.2, 1.7, 3.8], "log10_prefactor": 15.9}, {"step": "Ta* → Ta(s)", "reaction_energy_eV": {"rev-vdW-DF2": -1.59, "r²SCAN+rVV10": -1.78, "optB88-vdW": -1.56, "RPBE": -1.72}}, {"step": "4/5 Ta(s) + N* → 1/5 Ta4N5(s)", "times": "5/4", "reaction_energy_eV": {"rev-vdW-DF2": -0.67, "r²SCAN+rVV10": -0.7, "optB88-vdW": -0.65, "RPBE": -0.39}}, {"step": "1/3 Ta4N5(s) → 2/3 Ta2N(s) + N*", "times": "3/4", "reaction_energy_eV": {"rev-vdW-DF2": 0.13, "r²SCAN+rVV10": 0.13, "optB88-vdW": 0.16, "RPBE": -0.11}}, {"step": "Ta2N(s) + N* → 2 TaN(s)", "times": "1/2", "reaction_energy_eV": {"rev-vdW-DF2": -0.68, "r²SCAN+rVV10": -0.75, "optB88-vdW": -0.69, "RPBE": -0.36}}]}, "by_thermodynamics": {"about": "Each reactant's most favourable overall reaction by itself or with the film, whatever its rate, among the calculated solids and this network's gases, by rev-vdW-DF2's free energy at 300 °C.", "Ta((CH3)3CN)(N(CH3)2)3": {"reaction": "14 TaN(s) + Ta((CH3)3CN)(N(CH3)2)3(g) → 3 Ta5N6(s) + 13/4 C(s) + 27/4 CH4(g)", "electronic energy, and free energy at 200, 300 and 400 °C with each gas at 1 bar, in eV": {"rev-vdW-DF2": [-6.38, -10.65, -11.39, -12.12], "r²SCAN+rVV10": [-6.6, -10.87, -11.61, -12.34], "optB88-vdW": [-6.59, -10.86, -11.6, -12.33], "RPBE": [-5.68, -9.94, -10.69, -11.41]}, "agreement": "The functionals agree on the sign at 300 °C, where they differ by up to 0.92 eV, or 8% of its mean size."}, "(CH3)3CNH2": {"reaction": "5 TaN(s) + (CH3)3CNH2(g) → Ta5N6(s) + 5/4 C(s) + 11/4 CH4(g)", "electronic energy, and free energy at 200, 300 and 400 °C with each gas at 1 bar, in eV": {"rev-vdW-DF2": [-1.38, -2.75, -2.98, -3.21], "r²SCAN+rVV10": [-1.36, -2.74, -2.97, -3.19], "optB88-vdW": [-1.55, -2.92, -3.15, -3.38], "RPBE": [-1.31, -2.68, -2.91, -3.14]}, "agreement": "The functionals agree on the sign at 300 °C, where they differ by up to 0.24 eV, or 8% of its mean size."}}, "decomposition_in_the_gas": {"method": "Single points in Gaussian bases in our DFT code, on PBE0-D3(BJ) structures, for the single steps that a search with the learned potential OrbMol-v2 found likeliest. Saddles have transition-state theory's rates, and bonds that break without one a ceiling, from rejoining at every collision. The rates are for 10 Pa of the vapour in 100 Pa of N2, and are forward ones alone, so less is lost where the products rejoin. Surfaces, chains and routes of several steps aren't counted, and can be far faster. Against 5 measured rates of silanes' and aluminium alkyls' eliminations at high pressure, the rates were off by a mean factor of 18.1 in ωB97M-V, 19.8 in PBE0-D3(BJ) and 86.0 in r²SCAN-D4. As free-energy barriers, in ωB97M-V, 8 differences between them of over 0.2 eV (0.68 on average) were 29% off, and 100% had the right sign. So ωB97M-V missed our pass mark (tenfold, with differences under 50% off and 85% right in sign). No transition metal's rate was checked, nor the slowing at low pressure. These rates aren't in the simulation.", "Ta((CH3)3CN)(N(CH3)2)3": {"fastest_at_400_°C": "Ta((CH3)3CN)(N(CH3)2)3 → Ta((CH3)3CN)(CH3NCH2)(N(CH3)2) + HN(CH3)2", "log10 of a ceiling on the calculated channels' forward rate per second at 200, 300 and 400 °C": {"ωB97M-V": [-7.6, -3.8, -0.8], "PBE0-D3(BJ)": [-8.4, -4.2, -0.8], "r²SCAN-D4": [-7.3, -3.5, -0.3], "ωB97M(2)": [-7.4, -3.7, -0.9]}}, "(CH3)3CNH2": {"fastest_at_400_°C": "(CH3)3CNH2 → CH3C(CH3)NH2 + CH3", "log10 of a ceiling on the calculated channels' forward rate per second at 200, 300 and 400 °C": {"ωB97M-V": [-17.9, -11.6, -7.0], "PBE0-D3(BJ)": [-16.1, -9.9, -5.6], "r²SCAN-D4": [-13.8, -7.9, -3.9], "ωB97M(2)": [-18.6, -12.3, -7.6], "CCSD(T)": [-18.3, -11.8, -7.1]}}}}, "simulated_growth": {"about": "Simulated every 25 °C. Growth is the metal's atoms a nm² in the last cycle, and counts from 0.15. It's unlimited, as in chemical vapour deposition, if it's over 30 or if a dose of the precursor by itself still deposits over a quarter as much after 200 to 1,900 s of it, on the shared steps, which lack any traps or routes that this cycle's add. That deposit may then still be changing, by tenfold or more. What one reactant deposits otherwise is named at about that share, and etching is a net loss of the metal. Such rates assume an endless supply of gas. Self-limited growth needn't be saturated, since the cycle may clear the residues that stop a reactant by itself. A window is where growth is self-limited, the metal's share of the deposit is within 9 at.% of the film's, the precursor doesn't go on depositing with its residues, and no foreign solid is named. One is named only if it's favoured at the end of every dose (in unlimited growth, of the precursor's), among the elements and the incomplete set of compounds, nearly all binary, that were calculated. The face also has to hold over one atom a nm² of each of its foreign elements, even if only in whole ligands, so a solid may be favoured within a window too. Of several, the one that gains most for each of its atoms is named, though another may be more stable. All four functionals put every checked deposition from a halide, a carbonyl or RuO4 too far uphill, by about half of its enthalpy's mean size, so a lack of growth, or etching, may be false even where they agree.", "doubt": "On a nitride the model has only some of the states through which a real cycle may run, and the metal has to lose its halogens and organic ligands before it joins the film. That can decide the outcome, so a lack of growth may be false. The precursor's carbon has no sink in the model's main runs, so any that stays shuts the face, and limits the growth by assumption. A lack of deposition by the precursor alone, or a window's upper end, is therefore no sign that it's stable. In the other limit, if its carbon can also become graphite with no barrier, which may be too easy, the precursor alone first goes on depositing at 275 °C in rev-vdW-DF2. Only bare C atoms and chains become graphite, so any other fragments can jam the face, and delay that by over 100 K.", "rev-vdW-DF2": {"outcomes": {"50 °C": "no growth of TaN", "75 to 650 °C": "no growth of TaN, with solid C favoured"}, "°C": [100, 150, 200, 250, 300, 350, 400], "Ta in a cycle": [0, 0, 0.0077, 0, 0, 0, 0], "N in a cycle": [0, 0, 0.0077, 0.0065, -0.0051, 0, 0], "Ta from the precursor alone, with no sink for its carbon": [0, 0, 0.017, 0.0099, 0, 0, 0], "Ta from the precursor alone, if its residues can form solids, and its carbon graphite, with no barrier": [0, 0, 0.017, 0.039, 1.2, 2.5, 5.4], "still_changing_in_the_last_cycle": "200 °C", "where_the_film_loses_almost_only_N,_which_can't_last": "300 °C", "C left in broken ligands by its first dose": [5.9, 6.2, 6.6, 6.3, 7.5, 8.7, 9.9], "at_400_°C_where_the_cycles_give_no_growth": {"left_on_each_nm2": {"CH2CC*": 5.0, "N*": 3.5}}}, "r²SCAN+rVV10": {"outcomes": {"50 to 75 °C": "no growth of TaN", "100 to 650 °C": "no growth of TaN, with solid C favoured"}, "°C": [100, 150, 200, 250, 300, 350, 400], "Ta in a cycle": [0, 0, 0, 0.0058, 0, 0, 0], "N in a cycle": [0, 0, 0, 0.0058, 0, -0.0059, 0], "Ta from the precursor alone, with no sink for its carbon": [0, 0, 0, 0.029, 0.019, 0, 0], "Ta from the precursor alone, if its residues can form solids, and its carbon graphite, with no barrier": [0, 0, 0, 0.029, 0.072, 1.7, 5.1], "still_changing_in_the_last_cycle": "350 °C", "C left in broken ligands by its first dose": [3.0, 6.5, 6.8, 6.9, 5.7, 8.5, 12], "at_400_°C_where_the_cycles_give_no_growth": {"left_on_each_nm2": {"CH2CC*": 5.0, "N*": 3.6}, "most_limiting_step": "The face is still slowly filling with C, of which the doses remove less than they bring."}}, "optB88-vdW": {"outcomes": {"50 to 75 °C": "no growth of TaN", "100 to 650 °C": "no growth of TaN, with solid C favoured"}, "°C": [100, 150, 200, 250, 300, 350, 400], "Ta in a cycle": [0, 0, 0.0075, 0, 0, 0, 0], "N in a cycle": [0, 0, 0.0075, 0, -0.0066, 0, 0], "Ta from the precursor alone, with no sink for its carbon": [0.0067, 0, 0.016, 0.024, 0, 0, 0], "Ta from the precursor alone, if its residues can form solids, and its carbon graphite, with no barrier": [0.0067, 0, 0.016, 0.15, 2.5, 12, 32], "still_changing_in_the_last_cycle": "325 °C", "where_the_film_loses_almost_only_N,_which_can't_last": "300 °C", "C left in broken ligands by its first dose": [4.8, 6.3, 6.9, 5.2, 9.9, 14, 14], "at_400_°C_where_the_cycles_give_no_growth": {"left_on_each_nm2": {"CH2CC*": 5.0, "N*": 3.6}}}, "RPBE": {"outcomes": {"50 °C": "no growth of TaN", "75 to 225 °C": "no growth of TaN, with solid TaC favoured", "250 to 650 °C": "no growth of TaN, with solid C favoured"}, "°C": [100, 150, 200, 250, 300, 350, 400], "Ta in a cycle": [0, 0, 0, 0, 0, 0, 0], "N in a cycle": [0, 0, 0, 0, 0, 0, 0], "Ta from the precursor alone, with no sink for its carbon": [0, 0, 0, 0, 0, 0, 0], "Ta from the precursor alone, if its residues can form solids, and its carbon graphite, with no barrier": [0, 0, 0, 0, 0, 0, 0], "still_changing_in_the_last_cycle": "625 °C", "where_the_film_loses_almost_only_N,_which_can't_last": "575 to 600 °C", "C left in broken ligands by its first dose": [3.7, 5.9, 5.9, 2.9, 2.4, 2.4, 2.4], "at_400_°C_where_the_cycles_give_no_growth": {"left_on_each_nm2": {"C2*": 1.8, "CH*": 1.7, "N*": 1.5, "C*": 0.13}, "most_limiting_step": "The face is still slowly filling with C, of which the doses remove less than they bring."}}, "rev-vdW-DF2, if every adsorbate crowds every other": {"50 to 75 °C": "no growth of TaN", "100 to 650 °C": "no growth of TaN, with solid C favoured"}}, "one_simulated_cycle": {"about": "Cycle 100 of rev-vdW-DF2's simulation at 400 °C, on each nm². Only the largest amounts are given.", "doses": [{"dose": "Ta((CH3)3CN)(N(CH3)2)3", "gases_given_off_less_taken_up": {}, "left_after_its_purge": {"CH2CC*": 5.0, "N*": 3.5}, "change_in_solids": {}}, {"dose": "(CH3)3CNH2", "gases_given_off_less_taken_up": {}, "left_after_its_purge": {"CH2CC*": 5.0, "N*": 3.5}, "change_in_solids": {}}]}, "simulated_window_up_to_400_°C": {"rev-vdW-DF2": "none", "r²SCAN+rVV10": "none", "optB88-vdW": "none", "RPBE": "none", "agreement": "No functional has one.", "rev-vdW-DF2, if every adsorbate crowds every other": "none", "rev-vdW-DF2, if the steps whose tops weren't found have no barrier": "none"}}